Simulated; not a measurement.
{"material": "amorphous Ta₉₃Hf₇ oxide", "family": "amorphous high-κ oxides", "design": {"base": "Ta", "second": "Hf", "second_percent": 7, "third": null, "third_percent": 0, "fourth": null, "fourth_percent": 0, "nitrogen": 0}, "nominal_atomic_percent": {"Hf": 2.02, "O": 71.14, "Ta": 26.84}, "method": "The learned potential PET-MAD-S 1.6 cooled 6 melts of about 97 atoms (starting temperature 4100 to 4500 K) at 91 to 99 K/ps, with its pressure corrected to DFT's, to 45% of their starting temperature, and then to 300 K in a few ps. r²SCAN+rVV10 then relaxed each glass's atoms and volume at 0 K. Springs kept the hot anions from pairing. So fast a quench leaves more disorder than a real glass has, and the composition may really crystallise or unmix. VASP then calculated the cells in r²SCAN+rVV10 at one k-point, without spin. A cell counts as relaxed if no force is over 0.15 eV/Å. A learned potential proposes how the ions follow a strain or a field, and directions in which it slides are pinned. That can leave one cell's modulus a fifth too high. The moduli are Voigt's averages, an upper bound. Neighbours are counted within 1.32 times the cation's usual distance to its three nearest anions, and their means are over the cations. The mean bond length averages each kind of bond's median. The formation energy is from the elements' crystals and molecules, whose runs had their own cutoff and k-meshes, with no correction. The electrons' responses are plain r²SCAN's. The spectrum is of independent electrons on a finer mesh, with the empty bands raised by HSE06's shift. Tauc's line is fitted where α is 30,000 to 200,000 per cm, and no gap is given where it ends well below the cells' lowest transitions. The index is at 633 nm, from ε∞ in a finite field, with that spectrum's dispersion.", "check_against_measurements": {"summary": "Against measurements on dense films and bulk glasses of oxides and oxynitrides, this method's mean error, and its root-mean-square error in a change, were: density 1% low and 5% (45 cases); Young's modulus 18% low and 21% (29 cases); index 1% high and 3% (34 cases); dielectric constant κ 3% low and 37% (76 cases); Tauc gap 13% low and 23% (31 cases, and 1 with no value). Over amorphous materials of all sorts, they were 1% high and 2% for 50 bond lengths, and 1% high and 13% for 53 coordination numbers. No formation energy or thermal conductivity was compared.", "properties": {"density": {"bar": "met", "least_change_taken_as_resolved": "12%"}, "Young's modulus": {"bar": "missed, with an error in a change of 21% (23% among films), against a bar of 11% and 64% for predicting no change", "least_change_taken_as_resolved": "26%"}, "refractive index": {"bar": "missed, with an error in a change of 4.1% among films, against a bar of 3.5% and 19% for predicting no change", "least_change_taken_as_resolved": "7%"}, "dielectric constant κ": {"bar": "missed, with an error in a change of 37% (45% among films), against a bar of 15% and 90% for predicting no change", "least_change_taken_as_resolved": "57%"}, "Tauc gap": {"bar": "missed, with an error in a change of 23%, against a bar of 9% and 39% for predicting no change", "least_change_taken_as_resolved": "26%"}, "mean bond length": {"bar": "missed, with an error in a change of 2.7% among films, against a bar of 2% and 22% for predicting no change", "least_change_taken_as_resolved": "4%"}, "mean coordination number": {"bar": "missed, with an error in a change of 13% (15% among films), against a bar of 10% and 69% for predicting no change", "least_change_taken_as_resolved": "17%"}}}, "density_g_per_cm3": {"mean": 7.723, "standard_error": 0.145, "cells": 6}, "youngs_modulus_gpa": {"mean": 111.251, "standard_error": 10.503, "cells": 5}, "refractive_index": {"mean": 2.121, "standard_error": 0.028, "cells": 4}, "static_dielectric_constant": {"mean": 20.209, "standard_error": 1.177, "cells": 4}, "tauc_gap_ev": {"mean": 4.694, "standard_error": 0.031, "cells": 4}, "mean_coordination": {"mean": 5.774, "standard_error": 0.06, "cells": 6}, "mean_bond_length_angstrom": {"mean": 1.98, "standard_error": 0.006, "cells": 6}, "formation_energy_ev_per_atom": {"mean": -3.075, "standard_error": 0.008, "cells": 6}, "reuss_lower_bound_on_youngs_modulus_gpa": 101.193, "neighbours": {"Hf": {"O": {"number": 6.25, "median_distance_angstrom": 2.09}}, "O": {"Hf": {"number": 0.181, "median_distance_angstrom": 2.09}, "Ta": {"number": 2.162, "median_distance_angstrom": 1.97}}, "Ta": {"O": {"number": 5.737, "median_distance_angstrom": 1.97}}}, "spectrum": {"note": "Near and below the gap it includes the defect states that so fast a quench leaves.", "photon_energy_ev": [3.7, 4.2, 4.7, 5.2, 5.7, 6.2, 6.7, 7.2, 7.7], "epsilon_2": [0.0, 0.0, 0.045, 0.911, 3.096, 5.184, 5.726, 5.561, 5.078]}, "notes_on_the_results": {"remarks": ["Cell 1 gave no elastic constants. They came out unstable, which this method's noise can cause.", "HSE06's highest filled and lowest empty levels at Γ, which may be a defect's, lie 4.92, 4.52, 4.53, 4.36 eV apart in the cells. It puts the six levels on each side of the gap 1.06 eV further apart, on average, than r²SCAN does.", "Tauc's line is fitted to the cells' mean r²SCAN spectrum of independent electrons, raised by that much, where α is 30,000 to 200,000 cm⁻¹. α first reaches 10,000 cm⁻¹ at 4.85 eV and 100,000 cm⁻¹ at 5.25 eV.", "The cells' own indices are 2.058, 2.193, 2.104, 2.127, and those cells' mean density is 7.700 g/cm³."]}, "run_times": ["melt and quench on the learned potential PET-MAD-S 1.6 (with VASP's single points, to correct its pressure), 6 runs (97 atoms): 2,884 to 7,104 s each on 4 vCPUs (AMD EPYC, Intel Xeon).", "r²SCAN+rVV10 relaxation in VASP, 6 runs (97 atoms): 416 to 1,579 s each on 16 vCPUs (AMD EPYC, Intel Xeon).", "r²SCAN response to a field in VASP, 4 runs (97 atoms): 1,518 to 3,683 s each on 16 vCPUs (AMD EPYC).", "r²SCAN+rVV10 force constants in VASP, 4 runs (97 atoms): 563 to 816 s each on 16 vCPUs (AMD EPYC).", "r²SCAN+rVV10 elastic constants in VASP, with no result: 801 s on 16 vCPUs (Intel Xeon).", "HSE06 levels in VASP, 4 runs (97 atoms): 226 to 319 s each on 16 vCPUs (AMD EPYC, Intel Xeon).", "r²SCAN optical spectrum in VASP, 4 runs (97 atoms): 452 to 949 s each on 16 vCPUs (AMD EPYC, Intel Xeon).", "r²SCAN+rVV10 elastic constants in VASP, 5 runs (97 atoms): 601 to 1,226 s each on 16 vCPUs (AMD EPYC)."]}